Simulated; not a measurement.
{"film": "amorphous In–Ga–Zn oxide (In:Ga:Zn = 5:1:3)", "defect": "one added H", "method": "Plane-wave PAW DFT in VASP 6.6.1, with the potentials In_d, Ga_d_GW, Zn, O and H, at 450 eV, in a periodic amorphous cell of about 72 metal atoms, made self-consistent at the one k-point (¼, ¼, ¼). Each run begins with a rough one in PBEsol, which in a charged cell gives a BRMIX warning, as it starts from neutral atoms. Every run is a single point at a structure that r²SCAN relaxed in our DFT code, in a cell that a learned potential had quenched. A defect's structure is a minimum from a search about one site. It needn't be the lowest there, nor its charge the stable one. The cell has one defect for about 100 O, and a uniform background cancels any charge. Its O are matched to the perfect film's by the least movement, which also names any vacant site, and a distance from the defect is from the nearest of that site and its H. r²SCAN and LAK are meta-GGAs, and HSE06 is a screened hybrid. A shift is a core electron's binding energy, as XPS sees it, less its element's mean in the perfect cell. An initial-state shift has no hole, and is that of the depth of r²SCAN's 1s level, for the metals too. A shift with the hole comes from the cost in total energy of taking an electron from one atom's O 1s, In 3d, Ga 2p or Zn 2p shell and out of the cell, while the valence electrons relax, without spin, and the atoms and the other core electrons are held. That cost less the 1s level's depth is set against its mean over eight O, or two atoms of that metal, drawn at random from the perfect cell, and the difference is added to the initial-state shift. A defect's cell is aligned with the perfect one on the levels of the half of the atoms that lie furthest from the defect. The atoms described are any hydroxyl's O, the nearest metal to any H on metal and, where electrons are trapped, the nearby metal or pair of metals whose spheres gain most s electrons in r²SCAN. Beside an H, those must also match the metals that hold the electrons in our DFT code. If that leaves no O or no metal, the most changed one is added, which is that within 4 Å whose 1s level the defect moves most, up or down. In, Ga and Zn count as bonded to O within 2.65, 2.35 and 2.5 Å, and to H within 2.45, 2.2 and 2.25, and H to O within 1.3.", "film's_making": "The film is modelled by 6 cubic, periodic and stoichiometric cells of 168 atoms, with no surface and no hydrogen of their own. A learned potential cooled each from a melt, at 10 K/ps from 1,900 to 700 K, at no pressure. 2 more of this film's cells were dropped for beginning to crystallise. r²SCAN relaxed the cells to zero pressure, though a cube keeps a shear stress of about 1 GPa, and aged them: it put a vacancy (neutral, and +2) or a proton at each O, or a hydride beside each metal atom, relaxed, undid that and relaxed again, and kept any form that was over 0.04 eV lower with no O–O or metal–metal bond. A wider search can still find lower ones. A sputtered or ALD film isn't made so, and its structure may differ.", "known_errors": "An initial-state shift can have the wrong sign beside a defect: in our first 450 or so defects, r²SCAN's hole added 0.4 to 1.0 eV at a hydroxyl, and took 0.3 to 1.0 eV from a metal with trapped electrons, 0.2 ± 0.1 from a hydride's metal and 0.1 ± 0.2 from an O beside a vacancy. Beside a charged defect that was alone, with no free carriers, the shifts would be roughly 0.2 eV higher for each positive charge and lower for each negative one, which can be 100% of them, and that isn't added. The few drawn atoms leave the zero of the shifts with a hole unsure by about 0.04 eV, or 8% of a shift of 0.5 eV. In five defects' cells, a cutoff of 600 eV or four k-points moved r²SCAN's shifts by at most 0.01 eV, or 2% of their mean size. Between gases, such shifts were within about 5% of those of PySCF with all electrons, though each metal had only two or three gases. No larger cell was tried, and no second code has repeated a film.", "lab_check": "Against hydroxyls' measured O 1s shifts in eight crystalline hydroxides and oxyhydroxides, r²SCAN's were 14% (0.16 eV) off on average, mostly too small, which passes our bar of 25%. LAK's and HSE06's were 12% off. In amorphous InGaZnO₄, ZnGa₂O₄ and ZnAl₂O₄, seven separations of O 1s from a metal's line, less the same in that metal's own oxide, were 92% (0.23 eV) off in r²SCAN, which misses that bar, though the sources themselves scatter by 0.1 to 0.3 eV. The shifts of metal–metal bonds in GaSe and InSe had the right sign and were 33% too small, but are too few for a test. No shift at a vacancy or a hydride was checked.", "series": "XPS shifts: added H atoms in amorphous In–Ga–Zn oxide (In:Ga:Zn = 5:1:3)", "cell": {"name": "cell 4, site 115", "atoms_with_no_defect": "In40 Ga8 Zn24 O96", "side_Å": 13.02, "film's_density_g/cm³": 6.31}, "charge": "−1", "hydrogen_is": "a hydroxyl", "atoms_within_4_Å_of_the_defect_or_described_below,_by_their_numbers_in_this_cell,_xyz_in_Å": "H 168: 0.00 0.00 0.00; O 153: -0.37 0.67 0.65; O 80: 0.75 -0.73 -1.29; Zn 66: 0.73 2.34 1.06; O 122: -1.15 -2.48 -0.06; In 22: -2.00 1.94 -0.24; In 19: 2.67 0.14 -0.93; In 27: -1.20 0.04 2.56; Zn 49: 0.86 -2.63 -0.71; In 30: 0.21 0.46 -2.95; O 111: 2.53 1.84 0.46; O 97: -2.92 0.33 -1.19; O 115: 1.69 0.08 2.76; Zn 60: -2.97 -1.38 -0.31; O 114: -2.72 -1.06 1.67; O 113: -1.03 2.17 -2.46; O 159: -0.60 3.44 0.18; O 139: 2.16 1.31 -2.55; O 164: -0.45 -1.92 3.03; O 143: -2.37 1.90 2.03; In 17: 1.66 -1.98 2.70; O 83: 1.53 -3.37 1.07; Zn 71: 4.22 -1.78 -0.24", "about_this_form": ["In r²SCAN this form's highest filled level lies over the conduction edge or within 0.3 eV of it, so in a larger cell the band may take its electrons.", "Its H is bonded as at charge +1, and metals nearby trap the two further electrons. Except in Ga-rich films with no In, such forms nearly always lie over their site's form at +1 in HSE06, even with the Fermi level at the conduction edge.", "The film doesn't go back once this defect is undone, so its changes include a lasting rearrangement."], "atoms": [{"line": "O 1s of atom 153", "is": "a hydroxyl's O", "neighbours_(and_how_many_O_each_metal_has)": "Zn at 2.04 Å (4 O), In at 2.17 Å (5 O), In at 2.25 Å (6 O); H at 1.006 Å", "from_the_defect_Å": 1.01, "in_the_perfect_film": "Zn at 2.07 Å (4 O), In at 2.13 Å (5 O), In at 2.17 Å (6 O), In at 2.18 Å (6 O)", "moved_from_there_Å": 0.25, "initial-state_shift_in_r²SCAN_eV": 0.59, "of_which_the_change_from_the_perfect_film_eV": 0.96, "shift_with_the_hole_eV": {"r²SCAN": 1.14, "LAK": 1.24, "HSE06": 1.14}}, {"line": "In 3d of atom 19", "is": "a metal with a share of the trapped electrons", "neighbours": "O at 2.06, 2.13 and 2.20 Å; nearest metal Zn at 2.56 Å", "from_the_defect_Å": 2.83, "in_the_perfect_film": "O at 2.08, 2.09, 2.11, 2.12 and 2.13 Å; nearest metal In at 2.95 Å", "moved_from_there_Å": 1.22, "s_electrons_gained_in_r²SCAN": 0.2, "initial-state_shift_in_r²SCAN_eV": 0.19, "of_which_the_change_from_the_perfect_film_eV": 0.61, "shift_with_the_hole_eV": {"r²SCAN": -0.37, "LAK": -0.42, "HSE06": -0.44}}, {"line": "Zn 2p of atom 71", "is": "a metal with a share of the trapped electrons", "neighbours": "O at 1.97, 1.97 and 2.03 Å; nearest metal In at 2.56 Å", "from_the_defect_Å": 4.59, "in_the_perfect_film": "O at 1.91, 1.97, 2.02 and 2.03 Å; nearest metal In at 2.94 Å", "moved_from_there_Å": 0.29, "s_electrons_gained_in_r²SCAN": 0.06, "initial-state_shift_in_r²SCAN_eV": 0.57, "of_which_the_change_from_the_perfect_film_eV": 0.74, "shift_with_the_hole_eV": {"r²SCAN": -0.09, "LAK": -0.15, "HSE06": -0.19}}], "other_atoms_within_4_Å": {"columns": "the atom (and its neighbours), its distance from the defect in Å, its initial-state shift in r²SCAN, and the change in that from the perfect film, in eV", "rows": ["O 80 (In2Zn) 1.66 -0.26 0.30", "Zn 66 (4 O) 2.67 0.08 0.29", "O 122 (In2Zn2, was In3Zn) 2.74 -0.94 -0.81", "In 22 (6 O) 2.80 -0.10 0.13", "In 27 (5 O, was 6 O) 2.83 0.18 0.08", "Zn 49 (5 O, was 4 O) 2.86 -0.51 -0.13", "In 30 (5 O) 3.00 0.12 0.23", "O 111 (InGaZn2) 3.16 0.54 0.37", "O 97 (In2Zn) 3.17 -0.37 0.01", "O 115 (InZn2, was In2Zn2) 3.23 -0.19 0.42", "Zn 60 (5 O, was 4 O) 3.30 -0.56 -0.31", "O 114 (In3Zn) 3.37 -0.66 -0.47", "O 113 (In2Zn2) 3.43 -0.02 0.17", "O 159 (In2Zn) 3.50 -0.39 -0.02", "O 139 (In3) 3.58 -0.19 0.20", "O 164 (In4) 3.61 0.07 0.25", "O 143 (In4) 3.65 -0.26 0.03", "In 17 (5 O) 3.74 0.09 -0.01", "O 83 (In3Zn, was In2Zn2) 3.86 -0.04 0.01"]}, "initial-state_shifts_in_r²SCAN_of_the_cell's_95_O_other_than_a_hydroxyl's": {"mean_change_from_the_perfect_film_of_the_12_within_4_Å_eV": 0.04, "greatest_eV": {"here": 0.75, "at_the_same_sites_in_the_perfect_film": 0.92}, "number_over_+0.8_eV": {"here": 0, "at_the_same_sites_in_the_perfect_film": 1}}, "rough_addition_to_the_shifts_beside_the_defect_if_it_were_alone,_with_no_background_or_free_carriers,_as_a_point_charge_in_the_film's_calculated_static_permittivity_eV": -0.18, "mean_seconds_for_one_hole_on_16_vCPUs,_with_the_last_two_starting_from_r²SCAN's_orbitals": {"the start in PBEsol": 229, "r²SCAN": 394, "LAK": 624, "HSE06": 2451}, "run_times": ["r²SCAN ground state, with core levels and field gradients, in VASP, 2 runs (168 to 169 atoms): 646 to 815 s each on 16 vCPUs (AMD EPYC).", "single points with a core hole in r²SCAN, then LAK, then HSE06, in VASP, 3 runs (169 atoms): 2,911 to 4,198 s each on 16 vCPUs (AMD EPYC, Intel Xeon).", "LAK ground state, with core levels and field gradients, in VASP (169 atoms): 873 s on 16 vCPUs (AMD EPYC).", "HSE06 ground state, with core levels and field gradients, in VASP (169 atoms): 3,059 s on 16 vCPUs (Intel Xeon)."]}